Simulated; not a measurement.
{"film": "amorphous InGaZnO₄ (cooled at 3 K/ps)", "defect": "one added H", "series": "Added H atoms in amorphous InGaZnO₄ (cooled at 3 K/ps), from site to site", "method": "Plane-wave PAW DFT in our DFT code, at the one k-point (¼, ¼, ¼) and at the film's own fixed lattice. r²SCAN found the structures, with the middle of a smooth cutoff at 330 eV in the searches and then at 540 eV. HSE06, DD-PBE0 and HISS are single points at those structures, at 510 eV. DD-PBE0 has 1/ε∞ = 0.275 of exact exchange, by the film's calculated ε∞, and HISS is a double range-separated hybrid. An even number of electrons was relaxed without spin, and then tested for a lower magnetic state in r²SCAN, but in the hybrids only at saddles with a narrow gap. \"HSE06, relaxed\" is no single point, but has each structure converged again in HSE06. At each charge DFT relaxed starting structures about the site, and for a full shell that stayed there a learned potential proposed more. The lowest form at the site was taken, which needn't be the lowest in the cell. Where hops were searched, it then settled, step by step, into any lower minimum that it reaches with its electrons kept, either over less than 0.2 eV or, if that minimum is no hop away, by a way no higher than its lowest hop. Values are for the settled form unless they say otherwise. H was searched throughout one sphere, of radius 3.5 Å about an O, so its forms lie at different places. At +1 it's a hydroxyl. At −1 it was searched as H⁻ on metal, and separately as a hydroxyl beside two electrons that metals trap within 4.2 Å of the H, and a level takes the lower of those in each method unless it says otherwise. That second search mostly began by drawing two metals together as the O between them made way. It had no learned potential, hops or settling, so how fast its form arises is unknown, and charge 0 wasn't started from it. A hop moves an O or H by over 1.5 Å to another site, or changes what an H is bonded to. It keeps any trapped electrons at every minimum and saddle on its way, and in r²SCAN has a barrier back of at least 0.15 eV. Its barrier is r²SCAN's highest saddle over the start, with no zero-point energy or correction for images. Where it has several, those within 0.1 eV of that one were tested too, and some lower ones, as where its prefactor is large. Its rate adds the waiting time over any of them that lengthens the wait by a quarter or more in some method. An untested one may still be the slowest. A rate is along that one way, and counts no time in any minimum but the start. A hop's end may fall further. A single hop may be undone, so these aren't the activation energies of diffusion. Climbing-image nudged elastic bands (NEBs) ran towards the likeliest neighbouring minima. A saddle was sought at each hump, and any that converged was relaxed down both sides, until saddles, or NEBs with no hump, joined the two ends, or a few rounds had run. The lowest hops found are given, with each sort of end in turn. Rates are from harmonic transition-state theory with quantum modes and no thermal expansion, times Skodje and Truhlar's tunnelling factor for a parabolic barrier. A prefactor is one saddle's rate divided by exp(−barrier/kT), so it includes the zero-point energy, which the barrier leaves out. Every method's rate has r²SCAN's prefactor, in which any other mode within 15 cm⁻¹ of zero counts as 15. The modes are the whole cell's, at the lower cutoff. Structures and charges are r²SCAN's. In, Ga and Zn count as bonded to O within 2.65, 2.35 and 2.5 Å, and to H within 2.45, 2.2 and 2.25. A bond to O is broken or made if it passes that by 0.15 Å on both sides. Coordinates are in Å from the O, the vacant site, the H or the middle of two H.", "film's_making": "The film is modelled by 8 cubic, periodic and stoichiometric cells of 168 atoms, with no surface and no hydrogen of their own. A learned potential cooled each from a melt, at 3 K/ps from 1,900 to 700 K, at no pressure. r²SCAN relaxed the cells to zero pressure, though a cube keeps a shear stress of about 1 GPa, and aged them: it put a vacancy (neutral, and +2) or a proton at each O, or a hydride beside each metal atom, relaxed, undid that and relaxed again, and kept any form that was over 0.04 eV lower with no O–O or metal–metal bond. A wider search can still find lower ones. A sputtered or ALD film isn't made so, and its structure may differ.", "known_errors": "At 34 sites r²SCAN's search was repeated with twice the effort and another seed. Of their 50 lowest barriers, 37 stayed within 0.05 eV. The rest moved by a median of 24%, and three several-fold, mostly as the defect began in another form. At the full cutoff and with opposite finite differences, 12 hops' r²SCAN prefactors moved by 0.08 of a decade (root mean square; 20%), but the harmonic approximation itself wasn't tested. Converged again in cells eight times as large, in r²SCAN at the lower cutoff, 61 barriers moved by 0.10 eV (root mean square; 12% of their mean), and most where the defect rearranges the film widely. Nine more had saddles whose filled level lay over r²SCAN's conduction edge or within 0.3 eV of it, and at least four of those ionised. Even with their electrons kept at the defect, the nine fell by 25% on average (17% in HSE06 at those structures), and two by over 75%. At the same structures, 31 r²SCAN barriers differed in VASP by 0.05 eV (root mean square; 6%). Against the RPA at the same structures, 36 barriers of defects with H were on average 12% lower in r²SCAN, and 7 to 8% in HSE06 and DD-PBE0, while HISS's scattered by 12%. For 24 of bare vacancies, the root mean square difference was 5% in HSE06 and DD-PBE0, 10% in r²SCAN and 14% in HISS. ", "lab_check": "We found no measurement of single hops in a film, or of H⁻'s, so only H⁺'s long-range diffusion was tested. For H⁺ in crystalline In₂O₃, HSE06's diffusivity at 450 °C was 6 times the measured one, within our bar of 30 times, but its activation energy was 44% (0.21 eV) too high, which misses our bar of 25%. In amorphous InGaZnO₄, HSE06's diffusivity (a geometric mean of eight cells) was off from four measured ones by a factor of 12 (from the logarithms' root mean square), within the bar of 30, being about 12 times too low at 100 °C and 19 times too high at 400. Its activation energy was 54% (0.44 eV) over the slope through those four, which misses the bar of 25%, and the other methods' were 46 to 68% over. The search was widened after the first comparison, in which HSE06 had a factor of 14 and 61%. The four are from one study, by way of a later paper's figure, of films rich in H whose ratio we took to be 1:1:1, and don't lie on one line: deuterium's slope up to 200 °C is 0.89 eV, and H's from 300 °C is 1.29. In crystalline ZnO, where we set no bar as measured slopes disagree, HSE06's diffusivity at 300 °C was about 85 times two measured ones, which traps may lower. Models of films' anneals and transistors' drift that were built on like calculations have missed their tests against measurements.", "cell": {"atoms": "In24 Ga24 Zn24 O96", "side_Å": 12.9, "film's_density_g/cm³": 5.88}, "site": "cell 7, site 114, an O that was chosen at random, apart from its cell's others", "charges": [{"charge": "+1", "start": {"hydrogen_is": "a hydroxyl", "hydrogen": [{"nearest_O_Å": 1.001, "next_O_Å": 1.71, "between_those_O_Å": 2.71, "nearest_O's_metals": "Zn at 2.00 Å (5 O), Zn at 2.05 Å (4 O), In at 2.21 Å (5 O)", "Bader_charge_e": 0.61}]}, "search": "17 relaxations at neighbouring places, 33 NEBs and 49 saddles", "hops": [{"hop": "the proton moves to another O", "saddles_on_the_way": 1, "H_moves_Å": [1.46], "film's_change": {"furthest_move": "Zn by 0.77 Å", "move_over_0.5_Å": "1 Zn", "bonds_broken": "1 Zn–O"}, "saddle": {"its_unstable_mode_moves_most": "H", "hydrogen": [{"nearest_O_Å": 1.209, "next_O_Å": 1.28, "between_those_O_Å": 2.48, "nearest_O's_metals": "Zn at 1.92 Å (4 O), Zn at 2.07 Å (4 O), In at 2.17 Å (5 O)", "Bader_charge_e": 0.62}], "atoms_within_3.5_Å_of_the_moving_H_xyz": "H 0.00 0.00 0.00; O -0.90 0.69 -0.42; O 0.96 -0.83 0.20; Zn 0.32 1.40 -1.73; O -0.43 -0.22 2.40; In -2.24 -0.94 -0.89; Ga 1.01 -1.43 2.06; O -1.38 -2.46 0.36; O -0.73 -1.72 -2.19; In 0.42 -2.85 -0.73; Ga 0.11 1.52 2.57; Zn -1.84 2.35 0.39; In 2.83 -0.90 -0.80; O 1.79 1.78 1.77; O 2.22 0.52 -2.23; O -0.54 2.97 1.65; In -1.98 -1.68 2.32", "imaginary_wavenumber_cm⁻¹": 1028}, "end": {"hydrogen_is": "a hydroxyl", "hydrogen": [{"nearest_O_Å": 0.984, "next_O_Å": 1.95, "between_those_O_Å": 2.91, "nearest_O's_metals": "Ga at 2.00 Å (5 O), In at 2.16 Å (4 O), In at 2.33 Å (7 O)", "Bader_charge_e": 0.61}]}, "end_over_the_start_eV": {"r²SCAN": 0.08, "HSE06": 0.06, "DD-PBE0": 0.05, "HISS": -0.05, "HSE06, relaxed": 0.05}, "barrier_eV": {"r²SCAN": 0.4, "HSE06": 0.4, "DD-PBE0": 0.41, "HISS": 0.41, "HSE06, relaxed": 0.4}, "barrier's_range_across_methods": {"eV": 0.01, "percent_of_their_mean": 3}, "zero-point_change_eV": -0.1, "rates": {"100 °C": {"prefactor_THz": 140.0, "log10_of_the_rate_per_second": {"r²SCAN": 8.8, "HSE06": 8.7, "DD-PBE0": 8.6, "HISS": 8.7, "HSE06, relaxed": 8.8}, "range_in_decades": 0.2, "H's_rate_over_D's": 5.3}, "250 °C": {"prefactor_THz": 40.0, "log10_of_the_rate_per_second": {"r²SCAN": 9.8, "HSE06": 9.7, "DD-PBE0": 9.6, "HISS": 9.7, "HSE06, relaxed": 9.8}, "range_in_decades": 0.1, "H's_rate_over_D's": 3.1}, "400 °C": {"prefactor_THz": 22.0, "log10_of_the_rate_per_second": {"r²SCAN": 10.3, "HSE06": 10.3, "DD-PBE0": 10.3, "HISS": 10.3, "HSE06, relaxed": 10.4}, "range_in_decades": 0.1, "H's_rate_over_D's": 2.4}}}, {"hop": "the proton moves to another O", "saddles_on_the_way": 3, "H_moves_Å": [2.87], "film's_change": {"furthest_move": "Zn by 1.27 Å", "move_over_0.5_Å": "4 Zn and 1 O", "bonds_broken": "3 Zn–O", "bonds_made": "4 Zn–O"}, "saddle": {"its_unstable_mode_moves_most": "H", "hydrogen": [{"nearest_O_Å": 1.194, "next_O_Å": 1.28, "between_those_O_Å": 2.46, "nearest_O's_metals": "Zn at 2.06 Å (4 O), Zn at 2.11 Å (5 O), In at 2.16 Å (5 O)", "Bader_charge_e": 0.6}], "atoms_within_3.5_Å_of_the_moving_H_xyz": "H 0.00 0.00 0.00; O 1.14 -0.19 -0.31; O -1.27 0.06 0.12; Zn 0.94 1.51 -1.46; In 0.60 -2.27 -0.09; O 0.14 2.58 -0.04; Ga -1.61 -0.55 1.98; O -0.37 -1.88 1.81; O -0.79 1.20 2.38; In -2.04 -0.14 -1.91; Zn 0.86 2.13 1.71; O -1.07 -2.26 -1.47; In -1.85 2.15 0.61; O -0.31 0.63 -2.84; Zn 3.24 -0.42 -0.42", "imaginary_wavenumber_cm⁻¹": 915}, "end": {"hydrogen_is": "a hydroxyl", "hydrogen": [{"nearest_O_Å": 0.993, "next_O_Å": 1.76, "between_those_O_Å": 2.74, "nearest_O's_metals": "Ga at 2.05 Å (5 O), In at 2.22 Å (6 O), In at 2.26 Å (6 O)", "Bader_charge_e": 0.6}]}, "end_over_the_start_eV": {"r²SCAN": 0.26, "HSE06": 0.26, "DD-PBE0": 0.26, "HISS": 0.26, "HSE06, relaxed": 0.25}, "barrier_eV": {"r²SCAN": 0.52, "HSE06": 0.55, "DD-PBE0": 0.56, "HISS": 0.61, "HSE06, relaxed": 0.54}, "barrier's_range_across_methods": {"eV": 0.08, "percent_of_their_mean": 15}, "zero-point_change_eV": -0.14, "other_saddles_that_slow_it": [{"over_r²SCAN's_highest_eV": {"r²SCAN": -0.09, "HSE06": -0.11, "DD-PBE0": -0.14, "HISS": -0.24}, "imaginary_wavenumber_cm⁻¹": 60, "zero-point_change_eV": -0.01, "prefactor_THz": {"100 °C": 9.4, "250 °C": 11.0, "400 °C": 12.0}}, {"over_r²SCAN's_highest_eV": {"r²SCAN": -0.13, "HSE06": -0.16, "DD-PBE0": -0.19, "HISS": -0.31}, "imaginary_wavenumber_cm⁻¹": 119, "zero-point_change_eV": -0.01, "prefactor_THz": {"100 °C": 13.0, "250 °C": 15.0, "400 °C": 16.0}}], "rates": {"100 °C": {"prefactor_THz": 1100.0, "log10_of_the_rate_per_second": {"r²SCAN": 7.0, "HSE06": 6.9, "DD-PBE0": 7.0, "HISS": 6.8, "HSE06, relaxed": 7.0}, "range_in_decades": 0.2, "H's_rate_over_D's": 1.4}, "250 °C": {"prefactor_THz": 310.0, "log10_of_the_rate_per_second": {"r²SCAN": 8.7, "HSE06": 8.6, "DD-PBE0": 8.6, "HISS": 8.6, "HSE06, relaxed": 8.6}, "range_in_decades": 0.1, "H's_rate_over_D's": 1.3}, "400 °C": {"prefactor_THz": 160.0, "log10_of_the_rate_per_second": {"r²SCAN": 9.6, "HSE06": 9.5, "DD-PBE0": 9.6, "HISS": 9.6, "HSE06, relaxed": 9.6}, "range_in_decades": 0.0, "H's_rate_over_D's": 1.2}}, "notes": ["Its rates, and H's over D's (in r²SCAN), count the other saddles given too, while the barrier and the prefactor beside them are those of r²SCAN's highest alone. A height over it is from single points at both saddles, as the search left them, with spin tested only at a narrow gap. Relaxed HSE06 takes HSE06's."]}, {"hop": "the proton moves to another O", "saddles_on_the_way": 3, "at_the_highest": "H turns on its O", "H_moves_Å": [2.91], "film's_change": {"furthest_move": "Zn by 1.15 Å", "move_over_0.5_Å": "4 Zn and 1 O", "bonds_broken": "3 Zn–O", "bonds_made": "4 Zn–O"}, "saddle": {"its_unstable_mode_moves_most": "H", "hydrogen": [{"nearest_O_Å": 0.983, "next_O_Å": 2.07, "between_those_O_Å": 2.9, "nearest_O's_metals": "Zn at 2.10 Å (4 O), Zn at 2.12 Å (5 O), In at 2.23 Å (5 O)", "Bader_charge_e": 0.58}], "atoms_within_3.5_Å_of_the_moving_H_xyz": "H 0.00 0.00 0.00; O -0.82 -0.43 -0.33; Zn 0.86 -1.37 -1.21; O 1.43 1.38 -0.59; Zn -1.62 1.10 0.88; O -0.22 1.41 2.10; O 1.56 -2.43 0.47; Ga 0.43 -0.05 2.99; In 1.75 2.08 1.33; In -1.88 -2.39 -0.39; O -0.06 -1.76 2.60; O 0.62 -0.56 -3.09; O 2.15 0.34 2.40; O -2.42 2.28 -0.45; Zn 0.78 2.70 -1.91; Zn 2.94 0.73 -1.63", "imaginary_wavenumber_cm⁻¹": 478}, "end": {"hydrogen_is": "a hydroxyl", "hydrogen": [{"nearest_O_Å": 0.971, "next_O_Å": 2.14, "between_those_O_Å": 3.1, "nearest_O's_metals": "Zn at 2.00 Å (4 O), In at 2.13 Å (5 O)", "Bader_charge_e": 0.57}]}, "end_over_the_start_eV": {"r²SCAN": 0.05, "HSE06": 0.02, "DD-PBE0": 0.02, "HISS": -0.01, "HSE06, relaxed": 0.03}, "barrier_eV": {"r²SCAN": 0.84, "HSE06": 0.83, "DD-PBE0": 0.82, "HISS": 0.78, "HSE06, relaxed": 0.84}, "barrier's_range_across_methods": {"eV": 0.06, "percent_of_their_mean": 7}, "zero-point_change_eV": -0.03, "other_saddles_that_slow_it": [{"over_r²SCAN's_highest_eV": {"r²SCAN": 0.0, "HSE06": 0.03, "DD-PBE0": 0.04, "HISS": 0.1}, "imaginary_wavenumber_cm⁻¹": 51, "zero-point_change_eV": -0.04, "prefactor_THz": {"100 °C": 12.0, "250 °C": 9.3, "400 °C": 8.1}}], "rates": {"100 °C": {"prefactor_THz": 15.0, "log10_of_the_rate_per_second": {"r²SCAN": 1.5, "HSE06": 1.4, "DD-PBE0": 1.3, "HISS": 1.2, "HSE06, relaxed": 1.3}, "range_in_decades": 0.3, "H's_rate_over_D's": 1.4}, "250 °C": {"prefactor_THz": 14.0, "log10_of_the_rate_per_second": {"r²SCAN": 4.7, "HSE06": 4.6, "DD-PBE0": 4.5, "HISS": 4.5, "HSE06, relaxed": 4.5}, "range_in_decades": 0.2, "H's_rate_over_D's": 1.3}, "400 °C": {"prefactor_THz": 14.0, "log10_of_the_rate_per_second": {"r²SCAN": 6.4, "HSE06": 6.3, "DD-PBE0": 6.3, "HISS": 6.3, "HSE06, relaxed": 6.3}, "range_in_decades": 0.2, "H's_rate_over_D's": 1.2}}, "notes": ["Its rates, and H's over D's (in r²SCAN), count the other saddle given too, while the barrier and the prefactor beside them are those of r²SCAN's highest alone. A height over it is from single points at both saddles, as the search left them, with spin tested only at a narrow gap. Relaxed HSE06 takes HSE06's."]}]}, {"charge": "−1", "start": {"hydrogen_is": "H on metal", "hydrogen": [{"nearest_O_Å": 2.418, "its_metals": "Zn at 1.69 Å (3 O), Zn at 1.87 Å (4 O), In at 2.18 Å (5 O)", "Bader_charge_e": -0.48}]}, "search": "22 relaxations at neighbouring places, 14 NEBs and 21 saddles", "ionising": "It can give electrons to the conduction band, as it becomes a hydroxyl. In r²SCAN the lowest such way found has its top 1.00 eV over the start. That is only an upper bound, and has no rate, since the band lies well over its true edge at this k-point.", "hops": [{"hop": "H moves among the metals", "saddles_on_the_way": 1, "H_moves_Å": [2.81], "film's_change": {"furthest_move": "O by 1.07 Å", "move_over_0.5_Å": "2 O and 1 Zn", "bonds_broken": "2 Zn–O", "bonds_made": "1 Ga–O and 2 Zn–O"}, "saddle": {"its_unstable_mode_moves_most": "H", "hydrogen": [{"nearest_O_Å": 2.371, "its_metals": "Zn at 1.67 Å (3 O), In at 2.04 Å (5 O)", "Bader_charge_e": -0.46}], "atoms_within_3.5_Å_of_the_moving_H_xyz": "H 0.00 0.00 0.00; Zn -0.50 1.50 0.55; In 0.15 -1.66 1.18; Zn 2.02 0.96 -0.62; O -1.72 -0.50 1.55; O 1.26 -0.11 -2.04; O 1.36 1.60 1.30; Ga -0.32 0.73 -2.41; O -0.80 -2.40 -0.56; O -0.44 2.22 -1.29; In -2.45 -1.15 -0.43; O 2.01 -1.94 0.32; O -2.05 0.06 -2.15; Zn 1.78 -1.98 -1.74; O 0.94 -0.87 3.05; Ga 2.05 0.57 2.70", "imaginary_wavenumber_cm⁻¹": 155}, "end": {"hydrogen_is": "H on metal", "hydrogen": [{"nearest_O_Å": 2.355, "its_metals": "Zn at 1.67 Å (3 O), In at 1.97 Å (6 O)", "Bader_charge_e": -0.46}]}, "end_over_the_start_eV": {"r²SCAN": 0.08, "HSE06": 0.14, "DD-PBE0": 0.14, "HISS": 0.18, "HSE06, relaxed": 0.14}, "barrier_eV": {"r²SCAN": 0.46, "HSE06": 0.44, "DD-PBE0": 0.43, "HISS": 0.45, "HSE06, relaxed": 0.44}, "barrier's_range_across_methods": {"eV": 0.02, "percent_of_their_mean": 6}, "zero-point_change_eV": -0.02, "rates": {"100 °C": {"prefactor_THz": 16.0, "log10_of_the_rate_per_second": {"r²SCAN": 7.0, "HSE06": 7.3, "DD-PBE0": 7.4, "HISS": 7.2, "HSE06, relaxed": 7.2}, "range_in_decades": 0.3, "H's_rate_over_D's": 1.0}, "250 °C": {"prefactor_THz": 16.0, "log10_of_the_rate_per_second": {"r²SCAN": 8.8, "HSE06": 9.0, "DD-PBE0": 9.0, "HISS": 8.9, "HSE06, relaxed": 8.9}, "range_in_decades": 0.2, "H's_rate_over_D's": 1.0}, "400 °C": {"prefactor_THz": 16.0, "log10_of_the_rate_per_second": {"r²SCAN": 9.8, "HSE06": 9.9, "DD-PBE0": 10.0, "HISS": 9.8, "HSE06, relaxed": 9.9}, "range_in_decades": 0.2, "H's_rate_over_D's": 1.0}}}, {"hop": "H moves among the metals", "saddles_on_the_way": 1, "H_moves_Å": [3.64], "film's_change": {"furthest_move": "O by 0.99 Å", "move_over_0.5_Å": "2 O and 2 Zn", "bonds_broken": "3 Zn–O", "bonds_made": "4 Zn–O"}, "saddle": {"its_unstable_mode_moves_most": "H", "hydrogen": [{"nearest_O_Å": 2.146, "its_metals": "In at 1.73 Å (4 O), Zn at 2.07 Å (4 O)", "Bader_charge_e": -0.37}], "atoms_within_3.5_Å_of_the_moving_H_xyz": "H 0.00 0.00 0.00; In 0.48 -1.65 0.22; Zn -0.45 1.98 -0.41; O -1.98 0.80 -0.21; O 1.43 1.88 0.29; O 1.29 -0.76 2.14; O -0.58 -2.14 -1.55; In -2.22 -0.83 -1.44; Ga 2.15 0.80 1.67; Zn 2.21 1.32 -1.58; O 1.32 0.10 -2.75; O 2.27 -1.94 -0.67; O -0.21 2.47 -2.28; In -2.67 1.46 1.56", "imaginary_wavenumber_cm⁻¹": 152}, "end": {"hydrogen_is": "H on metal", "hydrogen": [{"nearest_O_Å": 2.147, "its_metals": "Ga at 1.60 Å (4 O), In at 2.03 Å (5 O)", "Bader_charge_e": -0.44}]}, "end_over_the_start_eV": {"r²SCAN": -0.2, "HSE06": -0.19, "DD-PBE0": -0.2, "HISS": -0.2, "HSE06, relaxed": -0.19}, "barrier_eV": {"r²SCAN": 0.6, "HSE06": 0.55, "DD-PBE0": 0.54, "HISS": 0.49, "HSE06, relaxed": 0.56}, "barrier's_range_across_methods": {"eV": 0.11, "percent_of_their_mean": 19}, "zero-point_change_eV": 0.0, "rates": {"100 °C": {"prefactor_THz": 4.0, "log10_of_the_rate_per_second": {"r²SCAN": 4.5, "HSE06": 5.1, "DD-PBE0": 5.3, "HISS": 5.9, "HSE06, relaxed": 5.0}, "range_in_decades": 1.4, "H's_rate_over_D's": 1.1}, "250 °C": {"prefactor_THz": 4.5, "log10_of_the_rate_per_second": {"r²SCAN": 6.9, "HSE06": 7.3, "DD-PBE0": 7.5, "HISS": 7.9, "HSE06, relaxed": 7.2}, "range_in_decades": 1.0, "H's_rate_over_D's": 1.1}, "400 °C": {"prefactor_THz": 4.8, "log10_of_the_rate_per_second": {"r²SCAN": 8.2, "HSE06": 8.5, "DD-PBE0": 8.7, "HISS": 9.0, "HSE06, relaxed": 8.5}, "range_in_decades": 0.8, "H's_rate_over_D's": 1.1}}}]}], "note_on_the_runs": "A run of rough relaxations has up to four, with the time of all and the steps of the longest.", "run_times": ["rough r²SCAN relaxations of a search, in our DFT code, 11 runs (169 atoms): 61 to 574 s each on 8 vCPUs (AMD EPYC).", "rough r²SCAN bands, with their saddles and descents, in our DFT code, 47 runs (169 atoms): 277 to 2,112 s each on 8 vCPUs (AMD EPYC, Intel Xeon).", "r²SCAN saddle search and single point, in our DFT code, 6 runs (169 atoms): 228 to 685 s each on 8 vCPUs (AMD EPYC).", "single points in HSE06, DD-PBE0, HISS, with the search for lower states, in our DFT code, 10 runs (169 atoms): 37 to 52 s each on one H200.", "HSE06 saddle search and single point, in our DFT code, 5 runs (169 atoms): 27 to 82 s each on one H200.", "r²SCAN relaxation and single point, in our DFT code, 5 runs (169 atoms): 190 to 282 s each on 8 vCPUs (AMD EPYC, Intel Xeon).", "HSE06 relaxation and single point, in our DFT code, 5 runs (169 atoms): 20 to 27 s each on one H200.", "the whole cell's rough r²SCAN force constants, by finite differences, in our DFT code, 7 runs (169 atoms): 172 to 436 s each on one H200.", "the whole cell's rough r²SCAN force constants, by finite differences, in our DFT code, 3 runs (169 atoms): 176 to 209 s each on one H100.", "single points in r²SCAN, HSE06, DD-PBE0, HISS, with the search for lower states, in our DFT code, 5 runs (169 atoms): 40 to 46 s each on one H100."]}